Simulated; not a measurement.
{"formula": "Ti5MoMn4", "space_group": "P4/mmm", "property": "plasma frequency and Fermi velocity", "method": {"name": "r²SCAN", "program": "The DFT code and BoltzTraP2 26.3.1", "known_error": "In our tests on 28 metals, its plasma frequencies missed the measured ones by 13% in the median and were mostly too high, most of all in the magnets Fe and FeSn, at 1.7 and 2.6 times the measured."}, "notes": ["BoltzTraP2 interpolated the bands from 3165 irreducible k-points. The sums over the Fermi surface are at 300 K, without spin–orbit coupling. The plasma frequency is Drude's, unscreened. All electrons are taken to have one mean free path λ, which isn't calculated. Correlations that make electrons heavier are left out.", "These are the figures of the magnetic order that is given, and can change much with that order.", "The remaining notes are on the crystal's structure and ground state.", "r²SCAN can give a metal moments that are too large, or that the real one lacks, and can choose the wrong order.", "r²SCAN's large moments on Mn made several metals' volumes over 5% too large in our tests."], "values": {"plasma_frequency_eV": 3.56, "rms_fermi_velocity_1e5_m_per_s": 2.5, "resistivity_times_mean_free_path_1e-16_ohm_m2": 10.6, "lowest_plasma_frequency_eV": 0.98, "highest_plasma_frequency_eV": 4.31, "resistivity_times_mean_free_path_along_best_axis_1e-16_ohm_m2": 7.28, "resistivity_times_mean_free_path_along_worst_axis_1e-16_ohm_m2": 122}, "structure": {"cell": {"a": 3.153, "c": 15.162}, "sites": [["Ti", "1a", 0, 0, 0], ["Ti", "2g", 0, 0, 0.197], ["Ti", "2g", 0, 0, 0.4006], ["Mo", "1d", 0.5, 0.5, 0.5], ["Mn", "2h", 0.5, 0.5, 0.0994], ["Mn", "2h", 0.5, 0.5, 0.2932]], "relaxed_in": "r²SCAN", "starting_structure": "a calculated one from the Alexandria database"}, "ground_state": {"method": "r²SCAN", "program": "dft", "energy_above_hull_meV_per_atom": 21, "magnetic_order": "antiferromagnetic"}, "notes_on_the_results": {"notes": ["The plasma frequency is 4.31 eV in the ab plane and 0.98 along c, with a root mean square of 3.56. On their own k-mesh, these sums have 1.18 states per eV and atom at the Fermi level.", "The resistivity times λ is 7.28 × 10⁻¹⁶ Ω m² in the ab plane and 122 along c, with a harmonic mean of 10.6."]}, "run_times": {"this_property": ["r²SCAN single point with band energies, 24 runs (20 atoms, 288 k-points, spin-polarised): from 36 s (bands at 42 k-points) to 2.5 min (bands at 320 k-points) on 16 vCPUs (AMD EPYC), summing to 35 min.", "BoltzTraP2, band interpolation and Boltzmann transport, 5 runs (20 atoms, 48 bands): from 6 s (42 irreducible k-points) to 28 s (1,248 irreducible k-points) on 4 vCPUs (Intel Xeon), summing to 57 s.", "BoltzTraP2, band interpolation and Boltzmann transport (20 atoms, 48 bands, 3,165 irreducible k-points): 79 s on 32 vCPUs (AMD EPYC).", "Together these used 10 vCPU-hours."]}}